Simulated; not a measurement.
{"formula": "Ag5PSe4Br2", "space_group": "Amm2", "property": "band gap", "method": {"name": "HSE06, without phonons or spin–orbit coupling, but for the values that name the coupling", "program": "dft", "known_error": "In our tests on 80 compounds of Cu or Ag, HSE06 missed the measured gap by 0.35 eV on average, and was usually too narrow."}, "notes": ["HSE06's band edges were sought on its k-mesh, at points where the ground state's bands lie at or near their edges, and where its own levels pointed to a narrower gap. So a place that symmetry doesn't fix is usually taken from those bands, and is only rough.", "Coordinates of k are in the reciprocal axes of the conventional cell."], "structure": {"cell": {"a": 7.753, "b": 11.756, "c": 6.317}, "sites": [["Ag", "2a", 0, 0, 0], ["Ag", "8f", 0.279, 0.1998, 0.4494], ["P", "2b", 0.5, 0, 0.0541], ["Se", "4c", 0.265, 0, 0.2573], ["Se", "4e", 0.5, 0.1484, 0.8301], ["Br", "4d", 0, 0.1687, 0.7036]], "relaxed_in": "r²SCAN+rVV10", "starting_structure": "a calculated one, made by putting other elements into a structure from the Materials Project or the Crystallography Open Database and relaxing it with the learned potential PET-OMat"}, "values": {"band_gap_eV": 1.85, "gap_type": "indirect", "valence_top_at": "near k = (0, 1, 0.17)", "conduction_bottom_at": "Γ", "least_direct_gap_eV": 1.97, "least_direct_gap_at": "Γ", "band_gap_with_spin_orbit_eV": 1.85}, "ground_state": {"method": "r²SCAN+rVV10", "program": "dft", "energy_above_hull_meV_per_atom": 0, "band_gap_eV": 1.21, "magnetic_order": "none"}, "notes_on_the_results": {"notes": ["Spin–orbit coupling doesn't change the gap in r²SCAN on this structure, and so is taken not to change HSE06's."]}, "run_times": {"this_property": ["HSE06 single point with band energies (12 atoms, 90 k-points, bands at 7 k-points): 80 s on 16 vCPUs (Intel Xeon).", "r²SCAN single point, 2 runs (12 atoms): 13 s (36 k-points) and 31 s (144 k-points) on 4 vCPUs (Intel Xeon).", "r²SCAN single point with band energies (12 atoms, 36 k-points, bands at 67 k-points): 16 s on 16 vCPUs (Intel Xeon).", "r²SCAN single point with band energies (12 atoms, 36 k-points, bands at 33 k-points): 34 s on 4 vCPUs (Intel Xeon).", "r²SCAN+SOC single point with band energies (12 atoms, 36 k-points, with a search for the band edges over many further k-points): 81 s on 16 vCPUs (Intel Xeon).", "Together these used 52 vCPU-minutes.", "Of these, the runs added for a study of the band edges with spin–orbit coupling (methods run: r²SCAN, r²SCAN+SOC) used 31 vCPU-minutes.", "A calculation may also rest on runs that weren't added for it."]}}